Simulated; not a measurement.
{"series": "RhO(acac)* → Rh(acac)* + O* (acac is acetylacetonate, C5H7O2), on the clean faces of conductors", "what_changes": "the face", "about": "These values are gathered from the members' own records, and the series may have further members that aren't given here. A pair of members is compared in the methods that have both. The methods disagree on it if two put it in opposite orders, each by more than any stated margin, and it's otherwise too close to tell if one is within that margin. Signs are counted likewise. A percentage is null where the mean size is within the margin. Agreement between methods doesn't show that they're right.", "quantities": [{"quantity": "the reaction's energy, in eV", "methods_and_checks": ["Plane-wave PAW DFT. rev-vdW-DF2 made the structures and vibrations, from starts that learned potentials proposed, and r²SCAN+rVV10, optB88-vdW and RPBE are single points on those structures. optB88-vdW is close kin to rev-vdW-DF2, so their agreement shows little, and RPBE has no dispersion, so it binds large fragments too weakly. A star marks what is adsorbed. Each fragment is alone in its cell on a clean face, where a film that grows is crowded and rough. Energies are electronic, with no zero-point energy unless they say so. Against 9 binding energies of H, O and small molecules on Ru, Rh and Ir, derived from measurements, the mean absolute error was 0.33 eV (29% of the mean size) in rev-vdW-DF2, 0.49 (43%) in r²SCAN+rVV10, 0.33 (29%) in optB88-vdW and 0.29 (25%) in RPBE. In rev-vdW-DF2, all of them were too strong. RPBE's error is mostly that of NH₃ and two alkanes, which it binds too weakly or not at all. In rev-vdW-DF2, 7 differences between them of over 0.2 eV (0.61 on average) were 25% off, and 100% had the right sign. So rev-vdW-DF2 missed our pass mark (0.2 eV and 25%, with differences under 50% off and 85% right in sign). Trends between faces are barely tested. No measured case had a halogen, a precursor or a large ligand, or was on Mo or a compound. In all 26 whole reactions that were checked against tabulated enthalpies (of metal halides, carbonyls and RuO₄), all four methods put the way from the gaseous precursor to the film too far uphill, by a mean 1.6 to 1.9 eV a molecule (47% to 57% of the mean size). Their spread doesn't show this error, and how it's shared among the steps is unknown."], "members": [{"member": "Rh(100)", "rev-vdW-DF2": 0.1, "r²SCAN+rVV10": 0.09, "optB88-vdW": 0.14, "RPBE": 0.12}, {"member": "Rh(111)", "rev-vdW-DF2": 0.29, "r²SCAN+rVV10": 0.33, "optB88-vdW": 0.3, "RPBE": 0.2}, {"member": "Rh(211)", "rev-vdW-DF2": -0.03, "r²SCAN+rVV10": 0.02, "optB88-vdW": -0.03, "RPBE": -0.2}], "agreement": {"margin": 0.05, "all methods but RPBE": {"on_each_member's_sign": {"agree": 2, "disagree": 0, "too_close_to_tell": 1}, "on_each_pair's_order": {"agree": 3, "disagree": 0}}, "all methods": {"on_each_member's_sign": {"agree": 2, "disagree": 0, "too_close_to_tell": 1}, "on_each_pair's_order": {"agree": 3, "disagree": 0}}, "r²SCAN+rVV10 against rev-vdW-DF2": {"on_each_member's_sign": {"agree": 2, "disagree": 0, "too_close_to_tell": 1}, "on_each_pair's_order": {"agree": 3, "disagree": 0}, "mean_difference": 0.0267, "mean_absolute_difference_as_percent_of_the_mean_size": 23.8, "mean_absolute_difference_in_changes_between_members_as_percent_of_their_mean_size": 18.8}, "optB88-vdW against rev-vdW-DF2": {"on_each_member's_sign": {"agree": 2, "disagree": 0, "too_close_to_tell": 1}, "on_each_pair's_order": {"agree": 3, "disagree": 0}, "mean_difference": 0.0167, "mean_absolute_difference_as_percent_of_the_mean_size": 11.9, "mean_absolute_difference_in_changes_between_members_as_percent_of_their_mean_size": 12.5}, "RPBE against rev-vdW-DF2": {"on_each_member's_sign": {"agree": 2, "disagree": 0, "too_close_to_tell": 1}, "on_each_pair's_order": {"agree": 3, "disagree": 0}, "mean_difference": -0.08, "mean_absolute_difference_as_percent_of_the_mean_size": 66.7, "mean_absolute_difference_in_changes_between_members_as_percent_of_their_mean_size": 59.4}}}, {"quantity": "the barrier, as the rise from the reactants to the highest of them, the top and the products, in eV", "methods_and_checks": ["Plane-wave PAW DFT. rev-vdW-DF2 made the structures and vibrations, from starts that learned potentials proposed, and r²SCAN+rVV10, optB88-vdW and RPBE are single points on those structures. optB88-vdW is close kin to rev-vdW-DF2, so their agreement shows little, and RPBE has no dispersion, so it binds large fragments too weakly. A star marks what is adsorbed. Each fragment is alone in its cell on a clean face, where a film that grows is crowded and rough. Energies are electronic, with no zero-point energy unless they say so. Against 15 barriers of small molecules on Ru, Rh, Ir and NiAl, derived from measurements (three are those of functionals that match molecular beams, one of them RPBE), the mean absolute error was 0.41 eV (46% of the mean size) in rev-vdW-DF2, 0.50 (55%) in r²SCAN+rVV10, 0.35 (39%) in optB88-vdW and 0.16 (18%) in RPBE. On average rev-vdW-DF2 put the 7 from the gas 0.56 eV (77%) too low, the 5 splittings on the surface 0.29 eV (31%) too low and the 3 recombinations 0.28 eV (22%) too high. In rev-vdW-DF2, 29 differences between them of over 0.2 eV (0.87 on average) were 58% off, and 86% had the right sign. So rev-vdW-DF2 missed our pass mark (0.2 eV and 25%, with differences under 50% off and 85% right in sign). RPBE met it. Trends between faces are barely tested. No measured case had a halogen, a precursor or a large ligand, or was on Mo or a silicide. In all 26 whole reactions that were checked against tabulated enthalpies (of metal halides, carbonyls and RuO₄), all four methods put the way from the gaseous precursor to the film too far uphill, by a mean 1.6 to 1.9 eV a molecule (47% to 57% of the mean size). Their spread doesn't show this error, and how it's shared among the steps is unknown."], "members": [{"member": "Rh(100)", "rev-vdW-DF2": 0.56, "r²SCAN+rVV10": 0.54, "optB88-vdW": 0.6, "RPBE": 0.64}, {"member": "Rh(111)", "rev-vdW-DF2": 0.53, "r²SCAN+rVV10": 0.54, "optB88-vdW": 0.52, "RPBE": 0.49}, {"member": "Rh(211)", "rev-vdW-DF2": 0.48, "r²SCAN+rVV10": 0.54, "optB88-vdW": 0.44, "RPBE": 0.35}], "agreement": {"margin": 0.05, "all methods but RPBE": {"on_each_member's_sign": {"agree": 3, "disagree": 0}, "on_each_pair's_order": {"agree": 0, "disagree": 0, "too_close_to_tell": 3}}, "all methods": {"on_each_member's_sign": {"agree": 3, "disagree": 0}, "on_each_pair's_order": {"agree": 0, "disagree": 0, "too_close_to_tell": 3}}, "r²SCAN+rVV10 against rev-vdW-DF2": {"on_each_member's_sign": {"agree": 3, "disagree": 0}, "on_each_pair's_order": {"agree": 0, "disagree": 0, "too_close_to_tell": 3}, "mean_difference": 0.0167, "mean_absolute_difference_as_percent_of_the_mean_size": 5.7, "mean_absolute_difference_in_changes_between_members_as_percent_of_their_mean_size": 100.0}, "optB88-vdW against rev-vdW-DF2": {"on_each_member's_sign": {"agree": 3, "disagree": 0}, "on_each_pair's_order": {"agree": 1, "disagree": 0, "too_close_to_tell": 2}, "mean_difference": -0.00333, "mean_absolute_difference_as_percent_of_the_mean_size": 5.7, "mean_absolute_difference_in_changes_between_members_as_percent_of_their_mean_size": 100.0}, "RPBE against rev-vdW-DF2": {"on_each_member's_sign": {"agree": 3, "disagree": 0}, "on_each_pair's_order": {"agree": 1, "disagree": 0, "too_close_to_tell": 2}, "mean_difference": -0.03, "mean_absolute_difference_as_percent_of_the_mean_size": 15.9, "mean_absolute_difference_in_changes_between_members_as_percent_of_their_mean_size": 262.5}}}]}